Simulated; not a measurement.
{"formula": "CoRhIr", "space_group": "Imm2", "property": "magnetic ground state among collinear orders", "method": {"name": "r²SCAN", "program": "dft", "known_error": "On metals of V to Ni other than oxides and halides in our tests, it told rightly whether a magnet has a net moment or is an antiferromagnet in 82 of 96, made strong magnets' net moments 14% too large on average, and gave moments to 13 of 22 that have no magnetic order. Its competing phases and elements may have used any of our builds. Put on one zero, their energies agreed within 0.13 meV per atom in nine of ten, but about one magnetic run in fifty ended in another state."}, "notes": ["The moments are spins alone, and a site's is that within a sphere whose radius is about 0.4 of its atom's shortest bond.", "The values with spin–orbit coupling rest on a further run, with no atom moved and the spins started along c. All the others leave it out.", "Moments that are too large can reverse the polarisation's sign, as they do in iron.", "r²SCAN puts the magnetic metals Cr, Fe and Co too low in energy beside many of their compounds, so one that has been made can seem unstable, most of all where that element is among its competing phases.", "In our tests r²SCAN made most magnetic metals' net moments too large, a few by over half. A weak moment can be several times too large, and even a large one may not be real."], "caution": "Some of these results are doubtful; see the notes after them.", "values": {"magnetic_order": "ferromagnetic", "kind_of_order_is_decided_in_this_method": false, "net_moment_μB_per_formula_unit": 2.02, "magnetisation_T": 0.6, "site_moments_μB": {"Co": 1.97, "Rh": 0.07, "Ir": 0.12}, "spin_polarisation_at_fermi_level_percent": -7, "with_spin_orbit": {"sizes_of_spin_moments_μB": {"Co": 1.95}, "net_spin_moment_μB_per_formula_unit": 2.02}, "without_it_on_the_same_k_points": {"sizes_of_spin_moments_μB": {"Co": 1.97}, "net_spin_moment_μB_per_formula_unit": 2.0}, "list_of_orders": [{"order": "parallel spins", "energy_meV_per_magnetic_atom": 0}, {"order": "spins opposed in none of the Co–Co pairs at 2.66 Å, none at 3.71 Å and 2/3 at 4.57 Å", "energy_meV_per_magnetic_atom": 7.0}, {"order": "spins opposed in half of the Co–Co pairs at 2.66 Å, none at 3.71 Å and 1/3 at 4.57 Å", "energy_meV_per_magnetic_atom": 28}, {"order": "spins opposed in none of the Co–Co pairs at 2.66 Å, half at 3.71 Å and 2/3 at 4.57 Å", "energy_meV_per_magnetic_atom": 33}, {"order": "spins opposed in all of the Co–Co pairs at 2.66 Å, none at 3.71 Å and 2/3 at 4.57 Å", "energy_meV_per_magnetic_atom": 88}]}, "structure": {"cell": {"a": 2.663, "b": 3.715, "c": 7.914}, "sites": [["Co", "2a", 0, 0, 0], ["Rh", "2a", 0, 0, 0.3325], ["Ir", "2a", 0, 0, 0.6613]], "relaxed_in": "r²SCAN", "starting_structure": "a calculated one from the Alexandria database"}, "ground_state": {"method": "r²SCAN", "program": "dft", "energy_above_hull_meV_per_atom": 86}, "notes_on_the_results": {"notes": ["By their coarse meshes of k-points, the list's energies can be several meV off.", "The polarisation is averaged over about 0.1 eV, and is negative since it favours the minority spin.", "The magnetic order is undecided, since the lowest states are too close to rank with confidence. One of them has opposed spins and no net moment, and the values are for another.", "This is the lowest state found from ten collinear starts. The list's distances and energies, per Co, are from rougher runs with fewer k-points, on the structure relaxed from parallel spins. With the two compared states relaxed and with the full k-points, the best other state lies 1.7 meV per Co higher. The list leaves out further states, from +40 up."]}}